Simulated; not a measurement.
{"formula": "BaGa2Se4", "space_group": "Cccm", "property": "band gap's change with temperature", "method": {"name": "the non-adiabatic theory of Allen, Heine and Cardona, with r²SCAN's electrons and harmonic phonons from displaced atoms in a supercell, and a learned potential's thermal expansion", "program": "VASP 6.6.1, with our DFT code for the Born charges, the electronic permittivity and the expansion's effect on the gap; UPET 0.3.1 for the learned potentials; phonopy 4.13.0 to test the phonons; and our own scripts for the force constants, the longest polar waves, Fröhlich's estimate and the expansion", "known_error": "In our tests on tetrahedral group IV, III–V and II–VI semiconductors, 12 slopes near 300 K were typically 12% off measurement, mostly too gentle, and 15 zero-point shifts 40% off (most against the values in Miglio et al., arXiv:2011.12765), mostly too large in size, but other crystals may err far more: in LiH the method missed nearly all of the gap's measured fall from 0 to 300 K."}, "notes": ["Each shift, and each change of the cell, is from the static crystal, whose atoms are at rest. A band edge's shift is positive upward in energy. The edges' wave vectors are the ground state's, and a real or warm crystal may order its valleys otherwise. Excitons, spin–orbit coupling and the phonons' anharmonicity are left out.", "The thermal expansion is by the quasi-harmonic approximation to first order, in the learned potential PET-OMAD, on a structure that the potential relaxed and DFT didn't. Its strains are put on the cell that is given, and DFT gives their effect on the gap.", "Such potentials' expansions are typically 10 to 20% off measurement, and sometimes far more, and they often err on which axis expands more.", "The phonons were calculated in one supercell, of 42 atoms and with one wave vector for its electrons, and interpolated to a mesh of 12×12×8, with a correction for longer polar waves.", "A broadening of the levels by 20 meV leaves the polar phonons' part of the slope unsure by about 20%, and usually too steep.", "The vibrations are calculated without rVV10, in the cell that was relaxed with it.", "Fröhlich's binding, αħω, is what the field of the polar phonons alone would give a carrier at its band edge, and is only for comparison. Its mass is the square of the mean of √m over directions and over the edge's bands, a polar phonon's energy from the edge.", "A band edge's k is in the reciprocal vectors of the cell that is given.", "The gap at 300 K is the ground state's gap plus the shift, so it has that gap's error.", "The remaining notes are on the crystal's structure and ground state.", "The gap in r²SCAN+rVV10 is typically 20 to 30% too narrow, by our tests."], "caution": "Some of these results are doubtful; see the notes after them.", "values": {"slope_at_300_K_meV_per_K": -0.48, "zero_point_shift_meV": -97, "shift_at_300_K_meV": -197, "change_from_0_to_300_K_meV": -100, "band_gap_at_300_K_in_r²SCAN+rVV10_eV": 2.01, "by_vibrations_at_a_fixed_lattice": {"slope_at_300_K_meV_per_K": -0.54, "zero_point_shift_meV": -101, "shift_at_300_K_meV": -216}, "by_thermal_expansion": {"slope_at_300_K_meV_per_K": 0.06, "zero_point_shift_meV": 4, "shift_at_300_K_meV": 19}, "valence_edge_at_a_fixed_lattice": {"at": "Γ", "slope_at_300_K_meV_per_K": 0.37, "zero_point_shift_meV": 61, "shift_at_300_K_meV": 143}, "conduction_edge_at_a_fixed_lattice": {"at": "the zone-boundary point k = (0, 1, 0)", "slope_at_300_K_meV_per_K": -0.17, "zero_point_shift_meV": -40, "shift_at_300_K_meV": -74}, "frohlich_coupling": {"hole": 1.9, "electron": 1.1}, "frohlich_binding_meV": {"hole": 44, "electron": 25}, "frohlich_mass_m_e": {"hole": 1.1, "electron": 0.37}, "mean_electronic_permittivity": 5.5, "mean_static_permittivity": 9.1, "mean_polar_phonon_meV": 23, "mean_phonon_meV": 18, "rms_displacement_along_one_axis_pm": {"Ga": {"0 K": 4.5, "300 K": 11.2}, "Se": {"0 K": 4.5, "300 K": 11.4}, "Ba": {"0 K": 4.3, "300 K": 12.2}}, "volume_change_in_a_learned_potential_percent": {"0 K": 0.36, "300 K": 1.41}, "axes_change_at_300_K_in_a_learned_potential_percent": {"a": 0.29, "b": 0.64, "c": 0.48}}, "structure": {"cell": {"a": 6.269, "b": 11.285, "c": 11.334}, "sites": [["Ba", "4a", 0, 0, 0.25], ["Ga", "8l", 0.0007, 0.2573, 0], ["Se", "8k", 0.25, 0.25, 0.163], ["Se", "8l", 0.2405, 0.9131, 0]], "relaxed_in": "r²SCAN+rVV10", "starting_structure": "a calculated one from the Materials Project"}, "ground_state": {"method": "r²SCAN+rVV10", "program": "our DFT code", "energy_above_hull_meV_per_atom": 0, "band_gap_eV": 2.21, "magnetic_order": "none"}, "notes_on_the_results": {"notes": ["A second learned potential, PET-MAD, gives its own expansion, likewise of a structure that it relaxed, which moves the gap by +3 meV at 0 K and +16 meV at 300 K, with a slope of +0.053 meV/K.", "Halving that mesh moves the shifts at 0 and 300 K by 24 and 2 meV, and the slope by 0.11 meV/K, so they are rough.", "In VASP's runs for the vibrations, the gap between the wave vectors of the ground state's edges is 2.24 eV before any shift."]}, "run_times": {"this_property": ["Our DFT code, r²SCAN single point (14 atoms, 48 k-points): 15 s on 4 vCPUs (AMD EPYC).", "Our DFT code, r²SCAN DFPT permittivity and Born charges with their ground state (14 atoms, 48 k-points, further k-points of its own for the field's response): 32 s on 16 vCPUs (AMD EPYC).", "The learned potential PET-OMAD, relaxation, and quasi-harmonic phonons in supercells (14-atom unit cell): 2.3 min on 4 vCPUs (Intel Xeon).", "Our DFT code, r²SCAN+rVV10 single point, 7 runs (14 atoms, 108 k-points): 18 to 22 s each on 4 vCPUs (AMD EPYC), summing to 2.4 min.", "Our DFT code, r²SCAN+rVV10 single point with band energies, 7 runs (14 atoms, 24 k-points, bands at 23 k-points): 8 to 12 s each on 16 vCPUs (AMD EPYC), summing to 70 s.", "Our DFT code, r²SCAN+rVV10 single point with band energies, 2 runs (14 atoms, 24 k-points, bands at 6 k-points): 12 to 13 s each on 4 vCPUs (AMD EPYC).", "The learned potential PET-MAD, relaxation, and quasi-harmonic phonons in supercells (14-atom unit cell): 3.0 min on 4 vCPUs (AMD EPYC)."]}}